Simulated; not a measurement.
{"formula": "C8H4IO3Re", "space_group": "P2_12_12_1", "property": "Bader charges", "method": {"name": "r²SCAN+rVV10, with Bader's analysis of the density", "program": "our DFT code", "known_error": "In our tests on over 100 crystals, our DFT code's and VASP's mean charges of an element differed by 0.01 e in the median, and by about 0.3 e at most, in perchlorates, where our DFT code's match a calculation with all the electrons."}, "notes": ["Sites are numbered by element in the order of the structure's list, and are given only where an element's atoms differ by 0.05 e or more.", "A Bader charge is not an oxidation state: in a salt it's usually smaller, and in an alloy it also counts how the atoms share the space.", "Our own script averages the atoms' charges, and gives any maximum of the density on a bond between two like atoms of a non-metal or metalloid to those atoms.", "The values leave out spin–orbit coupling.", "The remaining notes are on the crystal's structure and ground state.", "In a crystal of molecules, the gap in r²SCAN+rVV10 was typically 35 to 45% narrower than by G₀W₀ in our tests."], "values": {"mean_charges_e": {"Re": 1.3, "H": 0.14, "C": 0.2, "O": -1.22, "I": 0.21}, "charges_of_unlike_sites_e": {"C1": -0.17, "C2": -0.16, "C3": -0.15, "C4": -0.15, "C5": -0.36, "C6": 0.86, "C7": 0.85, "C8": 0.87}, "mean_basin_volumes_Å3": {"Re": 16.3, "H": 6.3, "C": 11.1, "O": 19.8, "I": 45.7}}, "structure": {"cell": {"a": 7.383, "b": 10.819, "c": 11.897}, "sites": [["Re", "4a", 0.1816, 0.0173, 0.4445], ["H", "4a", 0.0473, 0.1604, 0.6448], ["H", "4a", 0.0541, 0.2818, 0.4473], ["H", "4a", 0.0981, 0.6342, 0.2101], ["H", "4a", 0.1121, 0.4383, 0.8891], ["C", "4a", 0.0003, 0.1903, 0.4616], ["C", "4a", 0.003, 0.626, 0.9344], ["C", "4a", 0.0792, 0.6123, 0.1225], ["C", "4a", 0.0853, 0.5078, 0.9518], ["C", "4a", 0.1315, 0.5009, 0.0681], ["C", "4a", 0.1306, 0.0078, 0.052], ["C", "4a", 0.1494, 0.9151, 0.8417], ["C", "4a", 0.2271, 0.8583, 0.3822], ["O", "4a", 0.0203, 0.0185, 0.1204], ["O", "4a", 0.0517, 0.8699, 0.7772], ["O", "4a", 0.2468, 0.7618, 0.3421], ["I", "4a", 0.2382, 0.6483, 0.644]], "relaxed_in": "r²SCAN+rVV10", "starting_structure": "a measured one from the Crystallography Open Database"}, "ground_state": {"method": "r²SCAN+rVV10", "program": "our DFT code", "energy_above_hull_meV_per_atom": 297, "magnetic_order": "none"}, "run_times": {"this_property": ["Our DFT code, r²SCAN+rVV10 single point with Bader charges (68 atoms, 54 k-points): 1.7 min on 16 vCPUs (Intel Xeon)."]}}